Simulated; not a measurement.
{"formula": "Tl2CuCrSe4", "space_group": "C2/c", "property": "band gap", "method": {"name": "HSE06, without phonons or spin–orbit coupling", "program": "dft", "known_error": "In our tests HSE06 and r²SCAN disagreed on which magnets are half-metals, as on Co₂MnSi and Co₂FeSi, and we have no test of one spin's gap against measurement."}, "notes": ["HSE06 exaggerates a metal's splitting of the spins, and can make a half-metal of one that really has no such gap, or no moments.", "The calculation keeps the crystal's symmetry, so it could miss a gap that needs orbitals or charges to order, or atoms to pair.", "The remaining notes are on the crystal's structure and ground state.", "Without a U, r²SCAN+rVV10 can turn an insulating sulfide or selenide with moments into a metal, as r²SCAN did GaV₄S₈ in our tests, though most such metals had no gap in HSE06 either.", "r²SCAN+rVV10 can give a metal moments that are too large, or that the real one lacks, and can choose the wrong order."], "structure": {"cell": {"a": 13.179, "b": 5.583, "c": 12.163, "beta": 113.87}, "sites": [["Tl", "8f", 0.1848, 0.1643, 0.1078], ["Cu", "4e", 0, 0.4386, 0.25], ["Cr", "4e", 0, 0.9369, 0.25], ["Se", "8f", 0.0393, 0.2936, 0.6179], ["Se", "8f", 0.1503, 0.1685, 0.3542]], "relaxed_in": "r²SCAN+rVV10", "starting_structure": "a calculated one from the Alexandria database"}, "values": {"band_gap_eV": 0.0, "gap_of_one_spin_eV": 2.27}, "ground_state": {"method": "r²SCAN+rVV10", "program": "dft", "energy_above_hull_meV_per_atom": 96, "band_gap_eV": 0.0, "band_gap_with_spin_orbit_eV": 0.0, "magnetic_order": "ferromagnetic"}, "notes_on_the_results": {"notes": ["It is a half-metal in HSE06: the minority spin has a gap of 2.27 eV, with the Fermi level about 0.3 eV above the gap's lower edge.", "In r²SCAN+rVV10 it is a half-metal too.", "The remaining notes are on the crystal's structure and ground state.", "The crystal's relaxation began in space group Fddd with 16 atoms in the primitive cell, and didn't keep that symmetry."]}, "run_times": {"this_property": ["HSE06 single point with band energies, 2 runs (16 atoms, 50 k-points, bands at 11 k-points, spin-polarised): 59 to 74 s each on 32 vCPUs (AMD EPYC).", "PBEsol+U single point, 4 runs (16 atoms, 9 k-points, spin-polarised): 6 to 10 s each on 4 vCPUs (AMD EPYC), summing to 33 s.", "PBEsol+U search for the lowest filling of the orbitals (16 atoms, 9 k-points, spin-polarised, light settings): 7 s on 4 vCPUs (AMD EPYC).", "Together these used 74 vCPU-minutes."]}}